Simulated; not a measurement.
{"material": "amorphous Sn₅₄Mg₂₆Ga₂₀ oxide", "nominal_atomic_percent": {"Ga": 7.58, "Mg": 9.85, "O": 62.12, "Sn": 20.45}, "how_its_cells_were_made": "The learned potential PET-MAD-S 1.6 cooled 6 melts of about 102 atoms (starting temperature 3300 to 3600 K) at 72 to 79 K/ps, with its pressure corrected to DFT's, to 45% of their starting temperature, and then to 300 K in a few ps. VASP, in r²SCAN+rVV10 without spin, then relaxed each glass's atoms and volume at 0 K. Springs kept the hot anions from pairing. So fast a quench leaves more disorder than a real glass has, and the composition may really crystallise or unmix.", "cell": "Number 4 of 6. One cell's values scatter about the glass's.", "atoms_in_the_cell": {"Ga": 8, "Mg": 10, "O": 64, "Sn": 21}, "structure": {"method": "A learned potential's quench, last relaxed in r²SCAN+rVV10 by our DFT code.", "cubic_cell_side_angstrom": 10.831, "positions_angstrom": {"Ga": [[6.54, 8.57, 4.06], [8.48, 5.49, 0.24], [4.43, 3.32, 9.21], [0.12, 3.21, 0.64], [1.83, 1.47, 8.42], [4.07, 9.24, 7.8], [5.96, 6.73, 2.03], [9.79, 8.06, 9.96]], "Mg": [[8.63, 3.05, 9.36], [2.9, 5.33, 1.48], [7.45, 0.09, 5.57], [7.26, 8.82, 0.59], [0.98, 8.77, 2.64], [9.24, 7.08, 2.65], [9.31, 3.83, 2.92], [2.17, 2.14, 3.25], [3.36, 4.82, 6.77], [9.49, 0.4, 8.3]], "O": [[7.47, 8.41, 5.64], [2.09, 6.7, 2.82], [4.21, 3.32, 5.81], [8.58, 10.06, 7.08], [0.45, 10.72, 2.26], [0.72, 9.4, 6.33], [10.01, 7.35, 6.7], [5.76, 10.46, 7.17], [0.36, 2.72, 2.52], [8.35, 7.56, 8.71], [9.63, 4.4, 1.08], [10.2, 8.34, 3.73], [1.63, 4.36, 0.32], [7.61, 5.36, 6.41], [6.67, 4.34, 4.15], [3.3, 0.92, 2.05], [6.28, 10.37, 4.06], [2.42, 9.3, 3.79], [0.45, 8.53, 0.66], [8.91, 7.27, 0.53], [5.3, 7.8, 8.13], [5.45, 2.19, 8.09], [8.5, 1.85, 2.66], [1.36, 3.93, 5.6], [7.29, 2.85, 0.27], [10.14, 5.5, 3.53], [4.02, 5.88, 5.18], [4.77, 4.93, 8.21], [6.88, 9.61, 9.59], [7.39, 7.88, 2.58], [1.08, 1.15, 4.65], [5.9, 7.3, 0.24], [2.6, 3.18, 8.59], [5.22, 2.64, 2.79], [3.02, 9.27, 0.74], [8.72, 2.84, 7.32], [3.88, 0.8, 4.62], [7.24, 5.32, 1.62], [5.0, 7.81, 3.38], [4.24, 10.37, 9.29], [6.14, 0.1, 1.24], [8.79, 10.08, 0.92], [4.68, 1.79, 10.46], [4.77, 5.29, 2.29], [3.17, 6.49, 10.58], [10.29, 9.77, 9.39], [9.43, 3.0, 4.81], [0.23, 1.45, 7.54], [10.62, 4.9, 7.5], [2.96, 0.65, 7.11], [0.39, 6.96, 9.33], [4.84, 4.45, 10.67], [7.94, 1.14, 9.44], [2.71, 4.07, 3.26], [9.21, 10.8, 4.73], [2.23, 5.91, 7.92], [10.67, 3.38, 9.56], [6.59, 1.8, 5.57], [3.54, 8.93, 6.05], [1.65, 0.7, 10.14], [9.95, 1.57, 0.26], [8.14, 4.97, 9.37], [2.36, 8.63, 8.47], [1.59, 6.86, 5.38]], "Sn": [[7.59, 3.51, 5.71], [8.0, 1.07, 0.87], [1.2, 4.77, 9.2], [3.27, 7.59, 4.4], [9.67, 8.99, 5.52], [6.01, 0.57, 9.22], [1.14, 7.49, 7.23], [10.74, 10.57, 0.36], [10.6, 3.1, 6.49], [8.9, 5.89, 7.72], [7.1, 8.81, 7.75], [4.75, 1.48, 6.33], [5.09, 0.63, 2.93], [4.95, 6.33, 9.6], [4.65, 4.3, 4.12], [3.43, 0.27, 0.17], [10.22, 1.11, 3.47], [5.96, 3.79, 1.34], [2.03, 8.07, 10.36], [1.17, 5.29, 4.1], [2.21, 10.47, 5.39]]}}, "density": {"method": "The volume that VASP's r²SCAN+rVV10 gave after the learned potential's quench.", "known_error": "It was 4% from the measured density (root mean square) in 45 oxide glasses and dense films.", "g_per_cm3": 5.64}, "thermal_conductivity": {"method": "Calculated by the harmonic theory of Allen and Feldman, in r²SCAN+rVV10 without spin, by our plane-wave PAW DFT code. That relaxed the cell's atoms again at its volume, to 0.003 eV/Å, and found its force constants by perturbation theory, at 500 eV and Γ. They were interpolated to 4×4×4 wavevectors, with the long-ranged forces of the Born charges. A mode's diffusivity sums its couplings to the others by the heat flux, and we gave that sum's delta function a Gaussian's standard deviation of 1.1 meV, which is four spacings of the lower half of the modes. The modes have Bose–Einstein statistics, and the structure is frozen at every temperature. Anharmonicity, the long free paths of sound waves, any electrons' heat and a film's interfaces are left out.", "known_error": "It usually reads low, and it failed its check on films. For about 55 bulk oxide glasses at room temperature, it gave a median 0.8 of the measured value, and 0.65 to 1.1 for eight in ten. About a quarter of those were measured as diffusivities, which we multiplied by our own heat capacities. For 19 oxide and nitride films the median was 0.8 too, but that range was 0.5 to 1.6, and it predicted the changes between one laboratory's films no better than assuming none. In–Zn and In–Ga–Zn oxides read 0.45 to 0.75, and no oxide of Hf or Zr could be checked. Other temperatures are nearly unchecked, and the cold values can be much lower still, as Si₃N₄'s was at 100 K.", "at_300_k_w_per_m_k": 0.866, "along_x_y_and_z_at_300_k_w_per_m_k": [0.829, 0.899, 0.869], "by_temperature_w_per_m_k": {"100 K": 0.45, "150 K": 0.614, "200 K": 0.728, "250 K": 0.809, "300 K": 0.866, "400 K": 0.936, "500 K": 0.974, "600 K": 0.997}}, "dielectric_response": {"method": "Perturbation theory in r²SCAN+rVV10 by our DFT code, on a shifted 2×2×2 mesh, with the ions' part from the harmonic modes at Γ. One soft mode can dominate that part in a cell.", "known_error": "These weren't themselves checked against measurements. In 356 oxide cells both constants were a median 2% above those of a method in VASP, whose static constant erred by about 25% against measured oxides. That one was 1.6 to 1.8 times too high for five of nine films with much La or Zr, and only 0.4 to 0.6 of the four highest measured constants, those of Nb₂O₅, SrTa₂O₆, LaLuO₃ and a bismuth borate.", "electronic_dielectric_constant": 3.83, "static_dielectric_constant": 12.9, "mean_born_charges_e": {"Ga": 2.97, "Mg": 2.17, "O": -2.0, "Sn": 3.92}}, "run_times": ["r²SCAN+rVV10 relaxation, perturbation theory with a field and Allen–Feldman sums in our DFT code (103 atoms): 671 s on 16 vCPUs (AMD EPYC)."]}